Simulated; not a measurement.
{"material": "Im-3m Ta(100) on Fm-3m HfN(100)", "family": "joints between two conductors", "design": {"substrate": "HfN", "film": "Ta", "fit": 1}, "method": "One abrupt interface between two stoichiometric slabs in vacuum, at 0 K, with the film strained to the substrate. Each crystal was relaxed beforehand in r²SCAN+rVV10 in VASP. The learned potential PET-MAD ranked its faces and endings, and with D3 chose the arrangement, and but for a ferromagnet set the film's thinning and inner displacements and each slab's far face, which DFT holds as they are. r²SCAN+rVV10 in our DFT code (PAW, 480 eV, dipole correction) relaxed up to 6 Å on each side of the interface, and the same atoms of each slab alone, for up to three pairs of endings. The values are those of the pair with the highest work of separation less what its two cuts cost in the potential.", "check_against_measurements": {"summary": "The works were compared with published values for 30 pairs. The 6 pairs of solid elements, whose values rest on estimated surface energies, were 0.27 J/m² off (root mean square), but the 24 of a metal on a carbide, nitride or boride, mostly measured as liquid drops and then raised by 28% (the median by which the solid metals' calculated surface energies exceed their liquids' measured surface tensions), were 1.3 J/m² too high on average, and their differences hardly beat predicting none (1.15 against 1.26 J/m²). The work functions of 41 faces, nearly all of elements, were 0.31 eV off, and 0.11 eV too low on average. Works between other compounds, and the distance, are unchecked. About a fifth of the library was added after this comparison: most of its magnets, ordered alloys and semimetals, every crystal of over 24 atoms, and those with Pr, Nd or a noble gas.", "properties": {"work of separation": {"bar": "missed, with an error in a change of 1.18 J/m², against a bar of 0.45 and 1.44 for predicting no change", "least_change_taken_as_resolved": "1.45 J/m²"}, "contact potential": {"bar": "missed, with an error in a change of 0.41 eV, against a bar of 0.30 and 0.82 for predicting no change", "least_change_taken_as_resolved": "0.45 eV"}}}, "warnings": ["Nothing tests whether the two crystals would react, or whether this interface could be grown. Other faces, endings or oxygen contents can give very different values."], "substrate": {"formula": "HfN", "space_group": "Fm-3m", "lattice_lengths_A": [4.514, 4.514, 4.514], "face": "(100)", "cells_in_the_ending": 1, "outer_planes_before_relaxing": "HfN, HfN at 2.3 Å", "bare_work_function_eV": 2.19}, "film": {"formula": "Ta", "space_group": "Im-3m", "lattice_lengths_A": [3.294, 3.294, 3.294], "face": "(100)", "cells_in_the_ending": 1, "outer_planes_before_relaxing": "Ta, Ta at 1.6 Å", "bare_work_function_eV": 4.27}, "fit": "1 cell of Ta(100) on 1 of HfN(100), with [010] along [011], in 10.2 Å² and 19 atoms; the film is strained by −3.1% and −3.1% in the plane and +4.3% along its normal", "values": {"work_of_separation_J_per_m2": 5.0, "shortest_distance_across_A": 2.21, "contact_potential_eV": 2.08}, "standard_errors": {}, "definitions": {"work_of_separation_J_per_m2": "The energy to part the interface into two relaxed slabs, with the film still strained.", "shortest_distance_across_A": "The shortest distance between an atom of the substrate and one of the film.", "contact_potential_eV": "The film's work function less the substrate's, on the bare faces that join."}, "search": ["the learned potential PET-MAD, with D3's dispersion, relaxed 32 placings, and has a work of separation of 4.91 J/m² for this one", "HfN ends, before relaxing and in one cell of its face, in HfN, HfN at 2.3 Å"], "other_endings": [], "bonding": "shortest distance across 2.21 Å (Ta–N, the film's atom first); contacts within 1.17 times their covalent radii and 0.7 Å of both atoms' shortest: Ta–N 9.8 per nm² at 2.21 Å, Ta–Hf 9.8 per nm² at 3.70 Å", "structure": {"cell_A": [[3.192, 0.0, 0.0], [0.0, 3.192, 0.0], [0.0, 0.0, 38.4]], "symbols": "Hf N Hf N Hf N Hf N Hf N Hf N Ta Ta Ta Ta Ta Ta Ta", "substrate_atoms": 12, "positions_from_the_learned_potential_A": [[1.6, 1.6, 7.61], [0.01, 3.19, 7.41], [0.0, 3.19, 9.77], [1.6, 1.6, 9.75], [1.6, 1.6, 12.03], [0.0, 0.0, 12.03], [3.19, 3.19, 14.27], [1.6, 1.6, 14.28], [1.59, 1.6, 16.54], [0.0, 0.0, 16.56], [3.19, 0.0, 18.89], [1.6, 1.6, 18.72], [1.6, 1.61, 30.99], [0.0, 0.01, 29.44], [1.6, 1.6, 27.73], [0.01, 0.01, 25.99], [1.6, 1.6, 24.28], [0.01, 0.01, 22.56], [1.6, 1.6, 20.92]], "relaxed_positions_A": [[1.6, 1.6, 7.61], [0.01, 3.19, 7.41], [0.0, 3.19, 9.77], [1.6, 1.6, 9.75], [1.6, 1.6, 12.03], [0.0, 0.0, 12.03], [3.19, 3.19, 14.25], [1.6, 1.6, 14.29], [1.6, 1.6, 16.55], [0.0, 0.0, 16.54], [3.19, 0.0, 18.89], [1.6, 1.6, 18.69], [1.59, 1.6, 30.96], [-0.0, 0.0, 29.42], [1.59, 1.6, 27.7], [0.0, 0.0, 25.97], [1.6, 1.6, 24.24], [0.0, 0.0, 22.59], [1.6, 1.6, 20.91]], "largest_force_eV_per_A": 0.01}, "run_times": ["structure search with the learned potential PET-MAD and D3 (19 atoms): 69 s on 16 vCPUs (AMD EPYC).", "r²SCAN+rVV10 relaxation of a slab in our DFT code, 2 runs (12 to 19 atoms): 26 to 46 s each on 16 vCPUs (AMD EPYC).", "r²SCAN+rVV10 single point of a slab in our DFT code, 2 runs (12 to 19 atoms): 11 to 38 s each on 16 vCPUs (AMD EPYC, Intel Xeon).", "r²SCAN+rVV10 relaxation of a slab in our DFT code (7 atoms): 21 s on 16 vCPUs (AMD EPYC).", "r²SCAN+rVV10 single point of a slab in our DFT code (7 atoms): 28 s on 16 vCPUs (AMD EPYC)."]}